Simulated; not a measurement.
{"material": "amorphous SiO₂/largely crystalline HfO₂ with an oxide layer of 75% Li and 25% Th", "family": "dipole layers between amorphous silica and largely crystalline hafnia", "design": {"dopant": "Th", "codopant": "Li", "share": 75}, "added_cations_1e14_per_cm2": {"Li": 5.44, "Th": 1.81}, "method": "Learned potentials made this structure. NEP89 quenched the two films, and PET-MAD relaxed them, and then, with every mass set to 25 u, melted the middle of the stack at 5000 K, held it at 3200 K for 4.5 ps, cooled it to 1400 K in 9 ps and then to 100 K, and relaxed it. r²SCAN at 500 eV (PAW, Γ point, dipole correction) then relaxed it for up to 12 steps, towards 0.12 eV/Å. Atoms tagged 0 stayed where the potentials put them, and those tagged 2 moved as one body. The undoped stacks' and crystalline oxides' values were calculated beforehand in the DFT code, with the same PAW files. A threshold shift is the vacuum step of a blank, which is the same stack with a layer of HfO₂, less this stack's.", "check_against_measurements": "This method missed its check: for six elements, differences between mean shifts were 0.32 V off, where 0.25 was allowed and predicting no change gives 0.44. That supports a large change's direction, and not its size. The other quantities are unchecked. No measured shift was compared for Li. No measured shift was compared for Th.", "limits": "There is no silicon channel, gate metal or fixed charge, and the layer was put at the interface by hand. The potentials have no explicit long-range electrostatics. PET-MAD's energies favour large dipoles more than r²SCAN's do, so it probably exaggerates differences between layers. The slab's free faces can set its gap. The melt's height is fixed by an assumed volume for each oxide, which the added thickness mostly repeats.", "note": "This is one small glass. Its step scatters from glass to glass by 0.6 to 1.2 V, depending on the layer, so only the mean of many is a prediction. A state's shares are as the DFT code divides it among the atoms, and another division would give other shares.", "zero_of_the_shifts": "The blank only adds HfO₂ to HfO₂, which should shift nothing, yet its vacuum step lies 0.26 ± 0.05 V from that of the stack with no layer, for an unknown cause. So the zero of these shifts is unsure by about that much, and those from the blank were mostly more negative than the measured ones.", "threshold_shift_of_all_cells_V": {"mean": -0.895, "standard_error": 0.072, "cells": 128, "mean_from_the_stack_with_no_layer": -0.631}, "r2SCAN": {"vacuum_step_hafnia_less_silica_eV": 0.488, "slab_gap_eV": 3.539, "highest_filled_state_shares": {"O": 0.95, "Si": 0.0, "Hf": 0.05, "Li": 0.0, "Th": 0.0}, "lowest_empty_state_shares": {"O": 0.63, "Si": 0.34, "Hf": 0.0, "Li": 0.02, "Th": 0.0}, "threshold_shift_V": -1.372, "largest_force_left_eV_per_angstrom": 0.101, "dopants": {"Li": {"effective_coordination_number": 3.25, "oxygen_bond_angstrom": 1.972, "share_of_its_oxygens_on_Si": 0.5, "share_of_its_oxygens_on_Hf": 0.65}, "Th": {"effective_coordination_number": 6.46, "oxygen_bond_angstrom": 2.378, "share_of_its_oxygens_on_Si": 0.42, "share_of_its_oxygens_on_Hf": 0.67}}, "Si_O_Si_bridges": 41, "oxygens_on_one_Si": 13, "O_O_bonds": 0}, "structure_from_the_learned_potentials": {"cell_angstrom": [10.5, 10.5, 28.0], "elements": "O Si O O O O Si O O O Si O O Si O O Si Si Si O O Si O O O Si Si O Si O O O Si O O Si Si O O Si O Si O Si O O O O Si Si O O Si O O Si O O Si O O O O O O O Si O O O Si O O O Hf O O O O O Hf O O Hf O O Hf O O O Hf O O O Hf O O O Hf O Hf O O O O O O O O O O O Hf O O Hf Hf Hf O O Hf O O Hf Hf Hf Hf Hf Hf Hf O O O Hf Hf Hf O O O O O O Hf O O Li Li Li O Th Th Li O Li O O Li O O", "tags": "010010001011001101110100101100110100100110001000000100100001011101101111112212221112112212212112212111222112122222112122222121222111111121111212111111111111111", "positions_angstrom": [[7.891, 5.193, 6.437], [10.13, 10.068, 10.477], [6.822, 0.282, 8.166], [1.609, 0.13, 8.117], [2.135, 1.73, 10.244], [0.536, 1.276, 5.995], [8.693, 3.921, 7.101], [8.406, 7.182, 8.138], [3.474, 9.571, 12.235], [0.491, 7.145, 8.03], [8.642, 3.595, 10.176], [8.017, 2.091, 9.841], [2.058, 3.404, 5.487], [9.74, 7.282, 9.076], [9.881, 3.559, 11.179], [6.987, 8.851, 10.058], [4.563, 2.6, 8.375], [1.847, 9.586, 12.724], [2.526, 5.447, 11.847], [7.54, 4.5, 10.971], [5.439, 8.671, 7.87], [1.675, 1.27, 14.902], [3.94, 5.146, 5.348], [1.858, 6.798, 5.757], [2.783, 5.875, 10.231], [4.308, 0.776, 6.046], [7.45, 9.391, 11.55], [0.589, 2.444, 14.966], [6.03, 9.64, 9.02], [7.02, 7.79, 5.964], [7.737, 8.102, 12.456], [5.571, 3.705, 14.694], [7.302, 1.797, 8.432], [9.462, 6.449, 10.396], [4.41, 7.724, 5.602], [0.564, 7.515, 6.434], [7.266, 7.757, 14.012], [9.622, 7.086, 5.806], [4.414, 2.258, 5.298], [3.245, 2.528, 11.063], [9.847, 8.892, 9.43], [1.221, 1.483, 8.919], [6.127, 2.892, 8.473], [3.434, 6.524, 6.084], [4.177, 3.121, 9.854], [3.928, 3.719, 7.421], [5.436, 10.142, 5.689], [4.317, 1.161, 7.638], [8.194, 6.815, 6.557], [3.628, 3.622, 5.832], [8.135, 2.38, 7.148], [0.908, 9.634, 11.394], [0.884, 2.815, 6.416], [3.536, 6.479, 7.694], [10.352, 0.974, 9.638], [1.424, 10.497, 6.495], [8.848, 4.271, 8.661], [2.868, 0.084, 5.759], [5.616, 8.594, 6.253], [8.794, 10.278, 11.409], [0.703, 9.109, 6.176], [5.679, 7.999, 14.244], [2.87, 3.822, 11.923], [4.825, 10.266, 9.949], [10.112, 3.799, 6.327], [4.203, 1.521, 11.876], [3.943, 6.004, 9.149], [1.507, 2.741, 7.932], [1.056, 5.704, 12.434], [1.447, 0.417, 13.53], [4.653, 10.485, 11.575], [5.42, 5.836, 9.545], [3.421, 8.349, 18.542], [7.621, 6.175, 14.05], [10.152, 0.649, 21.173], [8.405, 10.033, 20.886], [10.067, 1.08, 18.914], [6.653, 9.711, 22.698], [8.404, 7.31, 20.694], [8.4, 2.06, 20.686], [10.29, 3.93, 15.987], [3.873, 9.014, 15.773], [0.021, 5.566, 14.783], [4.902, 8.564, 22.275], [6.235, 8.28, 17.567], [8.424, 6.271, 16.767], [1.401, 8.566, 22.278], [1.401, 4.787, 20.888], [7.828, 8.793, 15.102], [4.902, 10.034, 20.883], [8.401, 3.311, 22.272], [8.654, 3.746, 14.62], [8.403, 4.785, 20.886], [4.887, 5.726, 16.944], [8.357, 7.19, 18.462], [3.153, 2.018, 22.642], [3.157, 7.27, 22.651], [6.418, 2.699, 17.279], [6.652, 5.898, 21.177], [3.173, 0.758, 19.0], [10.11, 10.308, 17.406], [8.893, 9.005, 18.068], [4.9, 4.786, 20.887], [6.649, 7.27, 22.646], [6.651, 2.019, 22.64], [3.082, 5.843, 18.965], [2.779, 4.772, 15.075], [4.898, 7.311, 20.691], [1.859, 6.634, 16.608], [4.9, 2.06, 20.686], [10.148, 2.017, 22.645], [1.401, 10.035, 20.885], [3.152, 0.649, 21.171], [1.399, 7.313, 20.696], [1.394, 0.324, 16.23], [8.2, 2.047, 18.302], [8.403, 8.563, 22.277], [1.778, 6.404, 14.525], [3.151, 9.712, 22.698], [1.398, 2.062, 20.688], [4.9, 3.311, 22.272], [10.154, 9.71, 22.702], [10.149, 7.268, 22.654], [1.517, 7.219, 18.539], [10.151, 5.901, 21.18], [2.998, 4.756, 17.052], [1.4, 3.313, 22.274], [6.654, 0.648, 21.17], [3.151, 5.901, 21.179], [5.903, 9.358, 15.845], [10.197, 6.405, 18.998], [3.219, 1.687, 14.887], [6.238, 0.677, 14.937], [5.011, 2.062, 15.599], [4.986, 7.035, 18.464], [4.898, 1.769, 18.604], [6.651, 4.459, 22.7], [6.694, 6.082, 19.09], [8.87, 3.709, 17.433], [1.209, 3.89, 17.444], [3.461, 6.199, 12.916], [10.151, 4.458, 22.702], [3.007, 9.884, 17.345], [3.15, 4.459, 22.702], [6.677, 0.916, 19.106], [7.441, 6.26, 9.924], [3.976, 8.123, 13.67], [5.897, 4.163, 10.264], [4.842, 0.414, 17.098], [7.027, 4.808, 16.054], [9.256, 5.116, 12.718], [4.211, 4.668, 13.896], [3.914, 2.991, 17.323], [1.143, 2.565, 18.888], [1.767, 8.289, 13.669], [6.154, 10.21, 12.131], [8.008, 1.377, 14.961], [1.131, 9.074, 17.977], [8.705, 1.031, 16.664]]}, "structure_after_r2SCAN": {"cell_angstrom": [10.5, 10.5, 28.0], "elements": "O Si O O O O Si O O O Si O O Si O O Si Si Si O O Si O O O Si Si O Si O O O Si O O Si Si O O Si O Si O Si O O O O Si Si O O Si O O Si O O Si O O O O O O O Si O O O Si O O O Hf O O O O O Hf O O Hf O O Hf O O O Hf O O O Hf O O O Hf O Hf O O O O O O O O O O O Hf O O Hf Hf Hf O O Hf O O Hf Hf Hf Hf Hf Hf Hf O O O Hf Hf Hf O O O O O O Hf O O Li Li Li O Th Th Li O Li O O Li O O", "tags": "010010001011001101110100101100110100100110001000000100100001011101101111112212221112112212212112212111222112122222112122222121222111111121111212111111111111111", "positions_angstrom": [[7.891, 5.193, 6.437], [10.126, 10.086, 10.431], [6.822, 0.282, 8.166], [1.609, 0.13, 8.117], [2.133, 1.719, 10.245], [0.536, 1.276, 5.995], [8.693, 3.921, 7.101], [8.406, 7.182, 8.138], [3.498, 9.586, 12.148], [0.491, 7.145, 8.03], [8.662, 3.574, 10.167], [8.01, 2.083, 9.84], [2.058, 3.404, 5.487], [9.74, 7.282, 9.076], [9.938, 3.514, 11.114], [7.006, 8.852, 10.014], [4.563, 2.6, 8.375], [1.878, 9.66, 12.625], [2.593, 5.473, 11.769], [7.579, 4.48, 10.974], [5.439, 8.671, 7.87], [1.853, 1.497, 14.643], [3.94, 5.146, 5.348], [1.858, 6.798, 5.757], [2.812, 5.849, 10.153], [4.308, 0.776, 6.046], [7.481, 9.401, 11.492], [0.79, 2.687, 14.652], [6.03, 9.64, 9.02], [7.02, 7.79, 5.964], [7.811, 8.067, 12.301], [5.795, 3.889, 14.493], [7.302, 1.797, 8.432], [9.493, 6.431, 10.377], [4.41, 7.724, 5.602], [0.564, 7.515, 6.434], [7.384, 7.77, 13.869], [9.622, 7.086, 5.806], [4.414, 2.258, 5.298], [3.245, 2.535, 11.055], [9.824, 8.898, 9.402], [1.221, 1.483, 8.919], [6.127, 2.892, 8.473], [3.434, 6.524, 6.084], [4.162, 3.121, 9.836], [3.928, 3.719, 7.421], [5.436, 10.142, 5.689], [4.317, 1.161, 7.638], [8.194, 6.815, 6.557], [3.628, 3.622, 5.832], [8.135, 2.38, 7.148], [0.928, 9.657, 11.302], [0.884, 2.815, 6.416], [3.536, 6.479, 7.694], [10.33, 0.987, 9.581], [1.424, 10.497, 6.495], [8.848, 4.271, 8.661], [2.868, 0.084, 5.759], [5.616, 8.594, 6.253], [8.802, 10.315, 11.363], [0.703, 9.109, 6.176], [5.804, 8.005, 14.108], [2.881, 3.847, 11.88], [4.821, 10.276, 9.91], [10.112, 3.799, 6.327], [4.256, 1.543, 11.825], [4.001, 5.997, 9.123], [1.507, 2.741, 7.932], [1.126, 5.766, 12.325], [1.561, 0.569, 13.327], [4.681, 10.506, 11.532], [5.477, 5.812, 9.512], [3.611, 8.531, 18.246], [7.742, 6.199, 13.946], [10.377, 0.788, 20.872], [8.629, 10.172, 20.585], [10.287, 1.143, 18.634], [6.877, 9.85, 22.397], [8.628, 7.448, 20.393], [8.624, 2.198, 20.385], [10.428, 4.018, 15.879], [4.026, 9.236, 15.437], [0.137, 5.616, 14.66], [5.126, 8.702, 21.974], [6.391, 8.463, 17.284], [8.681, 6.403, 16.513], [1.626, 8.704, 21.978], [1.625, 4.925, 20.587], [7.976, 8.89, 14.854], [5.126, 10.173, 20.582], [8.626, 3.449, 21.971], [8.77, 3.775, 14.535], [8.627, 4.923, 20.585], [5.048, 5.908, 16.675], [8.591, 7.345, 18.184], [3.377, 2.157, 22.341], [3.381, 7.408, 22.35], [6.647, 2.801, 17.012], [6.876, 6.037, 20.876], [3.351, 0.95, 18.681], [10.302, 10.443, 17.073], [9.059, 9.164, 17.729], [5.124, 4.924, 20.586], [6.873, 7.409, 22.345], [6.875, 2.157, 22.339], [3.294, 6.007, 18.686], [2.984, 4.916, 14.856], [5.122, 7.449, 20.39], [2.008, 6.72, 16.39], [5.124, 2.198, 20.385], [10.373, 2.156, 22.344], [1.626, 10.174, 20.584], [3.376, 0.788, 20.87], [1.623, 7.451, 20.395], [1.6, 0.595, 15.999], [8.45, 2.15, 18.083], [8.628, 8.701, 21.976], [1.87, 6.488, 14.362], [3.375, 9.85, 22.398], [1.623, 2.201, 20.388], [5.125, 3.449, 21.971], [10.378, 9.848, 22.401], [10.374, 7.406, 22.353], [1.726, 7.401, 18.276], [10.376, 6.039, 20.879], [3.18, 4.877, 16.825], [1.624, 3.451, 21.973], [6.878, 0.786, 20.87], [3.375, 6.039, 20.878], [6.089, 9.531, 15.574], [10.42, 6.568, 18.714], [3.407, 1.871, 14.586], [6.466, 0.854, 14.67], [5.205, 2.223, 15.307], [5.175, 7.214, 18.194], [5.134, 1.895, 18.309], [6.875, 4.597, 22.399], [6.905, 6.22, 18.754], [9.04, 3.887, 17.368], [1.436, 3.923, 17.212], [3.546, 6.325, 12.734], [10.375, 4.596, 22.401], [3.189, 10.063, 17.043], [3.374, 4.597, 22.401], [6.898, 1.019, 18.81], [7.465, 6.232, 9.981], [4.07, 8.313, 13.678], [5.903, 4.153, 10.337], [5.053, 0.556, 16.805], [7.158, 4.938, 16.016], [9.365, 5.08, 12.686], [4.536, 5.075, 13.842], [4.169, 3.153, 17.053], [1.575, 2.428, 18.521], [1.744, 8.398, 13.597], [6.176, 10.196, 12.077], [8.218, 1.783, 14.711], [1.328, 9.203, 17.586], [9.014, 1.294, 16.353]]}, "run_times": ["melt and quench of 2 cells with the learned potential PET-MAD, 64 runs (159 atoms): 2,558 to 6,768 s each on 4 vCPUs (AMD EPYC, Intel Xeon).", "r²SCAN relaxation, 128 runs (159 atoms): 116 to 1,027 s each on 16 vCPUs (AMD EPYC, Intel Xeon).", "HSE06 single point, 4 runs (159 atoms): 545 to 753 s each on 16 vCPUs (Intel Xeon)."]}